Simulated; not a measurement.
{"formula": "Ca2PdO4", "space_group": "Pbam", "property": "point defect", "of": {"defect": "N on O's site", "site": ["O", "4g", 0.213, 0.0488, 0]}, "method": {"name": "r²SCAN supercell at one k-point, searched from several starting structures in PBEsol, corrected for its size, and set against HSE06's band edges", "program": "VASP 6.6.1, with our DFT code for the band edges and the permittivity, and pydefect 0.10.1 for the correction", "known_error": "Twenty-four acceptors' levels were 0.26 eV from measured ones on average, and mostly too deep; formation energies were 0.5 eV off for Schottky and Frenkel pairs, nearly all in halides, and a like calculation of neutral oxygen vacancies was 0.8 eV off."}, "caution": "Some of these results are doubtful; see the notes after them.", "values": {"host_band_gap_eV": 2.44, "stable_charges": [0, -1], "transition_levels": [{"charges": "0/-1", "above_valence_band_eV": 1.94, "below_conduction_band_eV": 0.5}], "formation_energy_with_fermi_level_at_valence_band_top_eV": {"+1": 4.89, "0": 3.96, "-1": 5.9}, "formation_energy_with_fermi_level_in_mid_gap_eV": 3.96, "growth_for_these_energies": {"chemical_potentials_from_elements_at_0_K_eV": {"N": -1.03, "O": -0.58}, "in_equilibrium_with": ["N₂ gas at 1000 K and 1 bar", "solid Ca₄PdO₆ from the Materials Project", "solid CaPd₃O₄ from the Materials Project"]}, "unpaired_electrons": {"0": 1, "-1": 0}, "capture_of_a_carrier": {"charge_before": -1, "captures": "hole", "zero_phonon_line_eV": 1.94, "relaxation_energy_eV": 0.47, "mean_phonon_energy_meV": 51, "huang_rhys_factor": 9.2, "classical_barrier_to_nonradiative_capture_eV": 1.16, "emission_peak_if_radiative_eV": 1.47, "emission_width_at_300_K_eV": 0.42}}, "structure": {"cell": {"a": 5.756, "b": 9.422, "c": 3.204}, "sites": [["Ca", "4g", 0.0825, 0.3151, 0], ["Pd", "2b", 0, 0, 0.5], ["O", "4g", 0.213, 0.0488, 0], ["O", "4h", 0.1334, 0.8029, 0.5]], "relaxed_in": "r²SCAN", "starting_structure": "a calculated one from the Open Quantum Materials Database"}, "ground_state": {"method": "r²SCAN", "program": "our DFT code", "energy_above_hull_meV_per_atom": 0, "magnetic_order": "none"}, "notes_on_the_results": {"notes": ["Charges from +1 to −1 were calculated, in a supercell of 84 atoms whose images lie 11.0 Å apart. There, at one mean-value k-point, away from Γ, VASP relaxed ten defect structures with PBEsol, and then, with r²SCAN, the best at each charge that the defect held. A relaxation stops, often at its first step in the second functional, once it is predicted to gain under 4 meV more in the first or 8 meV in the second, and that gain is counted. One that runs out of steps may have up to 50 meV left. The size correction (after Kumagai and Oba) uses a static permittivity of 11.3 to 13.7 by axis. Of two sites it is on the one that is lowest at a charge of −1, by 1.62 eV in PBEsol. Its other charges were started only there, and on another site its levels may differ.", "Aligned by the mean electrostatic potential, HSE06's valence-band top lies 0.99 eV below r²SCAN's, and its conduction-band bottom 0.42 eV above r²SCAN's, whose gap is 1.03 eV with the supercell's settings. Unless it is said below, a deep level stays put while those edges move, so its depth changes by that edge's shift.", "At a charge of −1, it has 2 Pd at 2.04 Å and 3 Ca at 2.46 to 2.55 Å, where O had 2 Pd at 2.07 Å and 3 Ca at 2.48 to 2.62 Å. At a charge of 0, with one unpaired electron and 70% of the atoms' spin on one N, it has 2 Pd at 1.99 Å and 3 Ca at 2.56 to 2.74 Å, where O had 2 Pd at 2.07 Å and 3 Ca at 2.48 to 2.62 Å.", "By these energies the crystal can't form from O₂ at 1000 K and 1 bar (−1.10 eV for O), so the growth that needs the least of that gas is taken, whether or not it is the best.", "At a charge of −1 the defect can capture a hole from the valence-band top, which frees 1.94 eV. The atoms then move, by 1.4 amu^½ Å in mass-weighted distance, and give 0.47 eV to phonons, so the emission peaks at 1.47 eV. Of that relaxation, 0.19 eV is the correction for the cell's size, mostly for the ions' polarisation beyond it. The motion and its forces are only those within the cell. By the forces that set off that motion, the phonons' mean energy is 51 meV, and so the Huang–Rhys factor is 9.2. That makes the band 0.36 eV wide at half its height in the cold, and 0.42 eV at 300 K. The two states' parabolas cross 1.2 eV up, which is the classical barrier to capture without light. Any error in HSE06's gap passes into these energies. Stiff modes rule the phonons' mean energy, so the Huang–Rhys factor is a lower bound. In our tests in GaN, this method's emission peaks were 0.15 to 0.9 eV too low.", "Not every starting structure settled in the search for a distortion that traps a hole at a charge of −1, so a lower state at a charge of 0 may have been missed.", "These further numbers aren't settled. At a charge of 0 the search for a trapped hole found one that is bound by 1.24 eV, but its level reached the gap's other edge, where this method can't follow it. The distortion that traps the hole costs 0.27 eV, so that its light would peak at 0.93 eV.", "By this method, the last electron at a charge of −1 is bound hardly more deeply, if at all, than one that traps itself in the perfect crystal, which gains 0.42 eV with its self-interaction avoided. So it may belong or pass to the host, and that charge may not be stable. Only the nearest neighbours are listed, so longer bonds may be left out. In such a compound of Pd, HSE06's gap may be too wide as well as too narrow, and the levels' depths err with it. The edges' error also passes into the formation energies of charged states, and of those with a shallow or localised carrier.", "The remaining notes are on the crystal's structure and ground state.", "In our tests on compounds of Rh, Ir, Pd, Pt or Au with oxygen or a halogen, so narrow a gap in r²SCAN was typically 45 to 65% narrower than HSE06's, which may itself be too wide."]}, "run_times": {"this_property": ["Our DFT code, r²SCAN single point (14 atoms, 60 k-points): 8 s on 4 vCPUs (AMD EPYC).", "Our DFT code, HSE06 single point with band energies (14 atoms, 135 k-points, bands at 3 k-points): 88 s on 16 vCPUs (AMD EPYC).", "Our DFT code, r²SCAN single point with band energies (14 atoms, 135 k-points, bands at 4 k-points): 10 s on 4 vCPUs (AMD EPYC).", "Our DFT code, r²SCAN DFPT Γ-point phonons, permittivity and Born charges with their ground state (14 atoms, 120 k-points, further k-points of its own for the field's response): 54 s on 16 vCPUs (AMD EPYC).", "pydefect, finite-size charge corrections, 16 runs: 2 s each on 4 vCPUs (Intel Xeon), summing to 32 s.", "Its runs, timed or not, include those on the perfect crystal, and any on an element, but not those behind its hull of competing phases."]}}